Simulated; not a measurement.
{"formula": "Ag2Se", "space_group": "P2_12_12_1", "property": "electric field gradients and quadrupole couplings", "method": {"name": "r²SCAN", "program": "dft", "known_error": "In our tests on 74 crystals, 83 quadrupole couplings of various elements lay typically 10% from the measured ones, and within 25% four times in five, though small ones can be far off."}, "notes": ["The gradients are for atoms at rest. Vzz is the tensor's principal value of largest size. A site's number counts its element's sites in the structure's order.", "The remaining notes are on the crystal's structure and ground state.", "r²SCAN puts Cu's and Ag's filled d levels too high, so such a compound's gap is typically 0.6 to 1.1 eV too narrow, and can close."], "caution": "Some of these results are doubtful; see the notes after them.", "values": {"sites": {"Ag1": {"Vzz_1e21_V_per_m2": -7.0, "asymmetry": 0.98}, "Ag2": {"Vzz_1e21_V_per_m2": 6.64, "asymmetry": 1.0}, "Se": {"Vzz_1e21_V_per_m2": -4.47, "asymmetry": 0.81}}}, "structure": {"cell": {"a": 4.441, "b": 7.067, "c": 7.691}, "sites": [["Ag", "4a", 0.0204, 0.2313, 0.3757], ["Ag", "4a", 0.1861, 0.6181, 0.5564], ["Se", "4a", 0.1209, 0.9931, 0.6618]], "relaxed_in": "r²SCAN", "starting_structure": "a measured one from the Crystallography Open Database"}, "ground_state": {"method": "r²SCAN", "program": "dft", "energy_above_hull_meV_per_atom": 0, "magnetic_order": "none"}, "notes_on_the_results": {"notes": ["By Löwdin's projections, Ag1's d orbitals hold 9.90 electrons, and dxy + dx²−y² − (dxz + dyz)/2 − dz² is +0.02, with z along the axis of Vzz; Ag2's d orbitals hold 9.89 electrons, and dxy + dx²−y² − (dxz + dyz)/2 − dz² is −0.02, with z along the axis of Vzz. These counts move charge from anions to cations, so they compare only between sites with like neighbours, and to about 0.03 electron. A positive imbalance makes Vzz more positive, but uneven p orbitals, which aren't counted, often outweigh it.", "At Se, a coarser mesh of k-points may change the gradient by up to a quarter, or by 0.04 × 10²¹ V/m² where it is small.", "Where the asymmetry is near 1, Vzz's sign and axis say little."]}, "run_times": {"this_property": ["r²SCAN single point with electric field gradients, 2 runs (12 atoms): 16 s (400 k-points) and 26 s (770 k-points) on 16 vCPUs (AMD EPYC).", "r²SCAN single point (12 atoms, 400 k-points): 28 s on 16 vCPUs (AMD EPYC).", "Together these used 19 vCPU-minutes."]}}